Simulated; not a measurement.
{"material": "amorphous SiO₂/largely crystalline HfO₂ with an oxide layer of 75% Ba and 25% Y", "family": "dipole layers between amorphous silica and largely crystalline hafnia", "design": {"dopant": "Ba", "codopant": "Y", "share": 25}, "added_cations_1e14_per_cm2": {"Ba": 5.44, "Y": 1.81}, "method": "Learned potentials made this structure. NEP89 quenched the two films, and PET-MAD relaxed them, and then, with every mass set to 25 u, melted the middle of the stack at 5000 K, held it at 3200 K for 4.5 ps, cooled it to 1400 K in 9 ps and then to 100 K, and relaxed it. r²SCAN at 500 eV (PAW, Γ point, dipole correction) then relaxed it for up to 12 steps, towards 0.12 eV/Å. Atoms tagged 0 stayed where the potentials put them, and those tagged 2 moved as one body. The undoped stacks' and crystalline oxides' values were calculated beforehand in the DFT code, with the same PAW files. A threshold shift is the vacuum step of a blank, which is the same stack with a layer of HfO₂, less this stack's.", "check_against_measurements": "This method missed its check: for six elements, differences between mean shifts were 0.32 V off, where 0.25 was allowed and predicting no change gives 0.44. That supports a large change's direction, and not its size. The other quantities are unchecked. No measured shift was compared for Ba. Measured with Y alone, in other stacks: −0.14 V for 0.1 nm of its oxide, and −0.22 V for 0.7 nm (Zheng et al., IEEE Transactions on Electron Devices, 2022).", "limits": "There is no silicon channel, gate metal or fixed charge, and the layer was put at the interface by hand. The potentials have no explicit long-range electrostatics. PET-MAD's energies favour large dipoles more than r²SCAN's do, so it probably exaggerates differences between layers. The slab's free faces can set its gap. The melt's height is fixed by an assumed volume for each oxide, which the added thickness mostly repeats.", "note": "This is one small glass. Its step scatters from glass to glass by 0.6 to 1.2 V, depending on the layer, so only the mean of many is a prediction. A state's shares are as the DFT code divides it among the atoms, and another division would give other shares.", "zero_of_the_shifts": "The blank only adds HfO₂ to HfO₂, which should shift nothing, yet its vacuum step lies 0.26 ± 0.05 V from that of the stack with no layer, for an unknown cause. So the zero of these shifts is unsure by about that much, and those from the blank were mostly more negative than the measured ones.", "threshold_shift_of_all_cells_V": {"mean": -1.22, "standard_error": 0.086, "cells": 128, "mean_from_the_stack_with_no_layer": -0.955}, "r2SCAN": {"vacuum_step_hafnia_less_silica_eV": 1.33, "slab_gap_eV": 2.138, "highest_filled_state_shares": {"Si": 0.0, "O": 0.95, "Hf": 0.04, "Ba": 0.01, "Y": 0.0}, "lowest_empty_state_shares": {"Si": 0.33, "O": 0.66, "Hf": 0.0, "Ba": 0.01, "Y": 0.0}, "threshold_shift_V": -3.171, "largest_force_left_eV_per_angstrom": 0.115, "dopants": {"Ba": {"effective_coordination_number": 5.74, "oxygen_bond_angstrom": 2.682, "share_of_its_oxygens_on_Si": 0.46, "share_of_its_oxygens_on_Hf": 0.61}, "Y": {"effective_coordination_number": 5.79, "oxygen_bond_angstrom": 2.33, "share_of_its_oxygens_on_Si": 0.31, "share_of_its_oxygens_on_Hf": 0.69}}, "Si_O_Si_bridges": 43, "oxygens_on_one_Si": 9, "O_O_bonds": 0}, "structure_from_the_learned_potentials": {"cell_angstrom": [10.5, 10.5, 30.0], "elements": "Si O O O O Si Si O O O Si O Si O O Si Si O Si Si O O O O O O O Si O O Si O O O O O O O Si O Si Si O O Si O Si O O O O Si O O O O Si O O O Si O O Si O O Si O O Si Si Si O O O O Hf O O Hf Hf O O O O O Hf O O O O O Hf O O O Hf O O O O O O Hf O O Hf Hf Hf O O O O O Hf O O Hf Hf Hf O O Hf O O Hf O O O O Hf Hf O O Hf O Hf O Hf Hf O Hf Hf O O O O Ba O O O O Ba Ba O O Y Ba Ba Ba Y", "tags": "11111010010010001101010101001101001111001001101010010010000111100101101111211121121112111212112221221111212212122111111222222121212211222212222211111111111111111", "positions_angstrom": [[7.403, 5.429, 11.653], [4.169, 8.146, 12.141], [0.997, 9.248, 14.849], [6.57, 8.963, 12.883], [6.859, 5.735, 15.776], [1.683, 9.349, 6.188], [9.123, 7.047, 9.865], [3.358, 4.165, 8.784], [4.925, 0.256, 5.946], [9.36, 8.614, 10.532], [9.61, 0.079, 6.373], [5.833, 0.377, 8.413], [2.128, 1.292, 11.213], [0.012, 7.313, 9.065], [5.95, 8.423, 5.617], [5.747, 9.278, 8.683], [8.18, 2.878, 10.229], [1.08, 5.683, 15.108], [7.364, 8.308, 6.461], [7.247, 9.438, 14.419], [2.105, 6.207, 8.032], [0.328, 4.709, 12.649], [8.967, 1.576, 6.195], [7.466, 4.923, 13.172], [4.511, 8.769, 7.737], [5.748, 8.986, 10.29], [7.072, 8.589, 8.044], [4.584, 9.181, 6.143], [9.639, 3.619, 10.456], [1.164, 2.545, 11.48], [1.116, 0.447, 8.494], [1.633, 8.226, 11.087], [8.209, 4.13, 6.885], [3.106, 8.949, 5.465], [6.28, 6.626, 11.49], [10.489, 7.302, 13.273], [7.887, 1.738, 11.277], [2.654, 0.566, 12.472], [8.014, 2.541, 7.117], [8.266, 6.064, 8.785], [5.754, 8.139, 11.742], [0.682, 6.831, 7.66], [0.907, 7.991, 6.582], [0.01, 9.837, 12.463], [2.884, 7.31, 11.634], [1.533, 2.036, 8.479], [0.318, 9.173, 11.04], [8.243, 2.182, 8.689], [1.41, 4.939, 10.237], [2.145, 10.183, 7.5], [6.48, 2.259, 6.709], [0.505, 4.021, 11.192], [10.131, 0.107, 7.93], [10.202, 5.732, 7.004], [8.873, 9.084, 14.353], [7.892, 6.78, 6.292], [8.597, 5.654, 7.236], [3.987, 2.076, 7.519], [8.492, 9.428, 6.053], [8.797, 6.214, 11.206], [0.926, 5.983, 13.568], [3.473, 6.482, 10.33], [7.152, 4.17, 10.602], [5.31, 1.259, 7.15], [0.48, 10.253, 5.494], [3.325, 1.792, 10.167], [3.064, 2.584, 8.717], [1.096, 0.085, 10.167], [2.367, 6.342, 12.807], [2.675, 5.5, 9.352], [10.37, 8.839, 13.81], [7.125, 4.468, 14.8], [3.7, 0.086, 20.871], [8.868, 3.966, 19.492], [1.937, 9.206, 22.721], [0.111, 10.352, 20.942], [5.534, 0.626, 20.16], [3.598, 7.634, 17.264], [8.935, 9.206, 22.719], [3.692, 9.276, 18.211], [1.79, 7.595, 20.6], [3.687, 8.88, 24.534], [1.972, 9.19, 19.285], [3.808, 4.888, 20.843], [8.967, 0.932, 19.152], [1.933, 1.234, 22.519], [1.906, 4.251, 20.091], [1.939, 3.933, 18.098], [5.541, 9.042, 19.212], [5.436, 3.955, 22.719], [0.227, 5.198, 20.965], [8.937, 3.958, 22.723], [5.626, 7.299, 20.443], [6.478, 2.434, 20.181], [3.686, 1.188, 24.474], [0.185, 6.44, 24.484], [3.688, 10.319, 23.003], [7.016, 5.263, 20.898], [7.186, 6.438, 24.479], [1.937, 3.958, 22.718], [8.387, 3.548, 15.239], [7.243, 10.321, 20.908], [0.813, 1.58, 15.004], [5.464, 4.169, 19.838], [0.189, 3.628, 24.533], [9.02, 6.242, 18.144], [5.436, 7.734, 24.109], [0.185, 10.321, 23.004], [8.948, 5.997, 20.153], [7.185, 3.629, 24.535], [1.894, 6.2, 19.293], [0.185, 8.882, 24.532], [8.934, 1.235, 22.523], [3.756, 7.792, 20.774], [2.513, 0.56, 14.926], [4.861, 3.57, 18.038], [4.49, 0.497, 14.398], [9.009, 2.312, 20.482], [8.921, 9.365, 19.965], [8.935, 7.735, 24.11], [8.937, 6.486, 22.525], [3.688, 6.438, 24.481], [5.436, 2.483, 24.109], [5.434, 1.234, 22.523], [0.186, 1.188, 24.476], [1.792, 0.871, 20.335], [7.184, 8.88, 24.534], [2.748, 10.162, 16.642], [5.434, 6.482, 22.526], [3.176, 2.523, 20.029], [8.936, 2.483, 24.109], [1.935, 7.736, 24.113], [10.219, 7.776, 20.309], [5.685, 6.096, 18.853], [0.186, 5.073, 23.01], [5.437, 9.205, 22.717], [3.687, 5.072, 23.008], [7.187, 1.187, 24.48], [3.142, 2.301, 17.908], [7.187, 5.07, 23.008], [1.935, 6.486, 22.528], [1.936, 2.483, 24.105], [7.187, 10.321, 23.006], [3.686, 3.629, 24.533], [8.852, 8.962, 18.022], [5.819, 3.478, 14.726], [7.212, 0.569, 14.44], [10.009, 4.139, 17.065], [1.538, 1.194, 18.408], [3.397, 2.252, 15.926], [4.745, 0.812, 18.206], [6.664, 8.743, 15.718], [9.374, 2.018, 13.474], [4.15, 5.368, 16.328], [0.529, 2.581, 20.544], [7.642, 7.713, 20.164], [5.539, 1.593, 15.831], [10.087, 0.38, 16.92], [0.945, 7.519, 17.164], [5.516, 1.128, 12.25], [7.254, 7.413, 17.455]]}, "structure_after_r2SCAN": {"cell_angstrom": [10.5, 10.5, 30.0], "elements": "Si O O O O Si Si O O O Si O Si O O Si Si O Si Si O O O O O O O Si O O Si O O O O O O O Si O Si Si O O Si O Si O O O O Si O O O O Si O O O Si O O Si O O Si O O Si Si Si O O O O Hf O O Hf Hf O O O O O Hf O O O O O Hf O O O Hf O O O O O O Hf O O Hf Hf Hf O O O O O Hf O O Hf Hf Hf O O Hf O O Hf O O O O Hf Hf O O Hf O Hf O Hf Hf O Hf Hf O O O O Ba O O O O Ba Ba O O Y Ba Ba Ba Y", "tags": "11111010010010001101010101001101001111001001101010010010000111100101101111211121121112111212112221221111212212122111111222222121212211222212222211111111111111111", "positions_angstrom": [[7.366, 5.399, 11.559], [4.17, 8.107, 12.138], [1.036, 9.089, 14.734], [6.628, 8.943, 12.749], [6.571, 5.47, 15.514], [1.683, 9.349, 6.188], [9.118, 7.042, 9.867], [3.358, 4.165, 8.784], [4.925, 0.256, 5.946], [9.35, 8.611, 10.493], [9.61, 0.079, 6.373], [5.833, 0.377, 8.413], [2.145, 1.25, 11.165], [0.012, 7.313, 9.065], [5.95, 8.423, 5.617], [5.747, 9.278, 8.683], [8.157, 2.876, 10.202], [1.074, 5.51, 14.976], [7.364, 8.308, 6.461], [7.242, 9.317, 14.301], [2.105, 6.207, 8.032], [0.303, 4.633, 12.572], [8.967, 1.576, 6.195], [7.437, 4.789, 13.021], [4.511, 8.769, 7.737], [5.702, 8.948, 10.251], [7.072, 8.589, 8.044], [4.584, 9.181, 6.143], [9.632, 3.588, 10.39], [1.176, 2.497, 11.393], [1.116, 0.447, 8.494], [1.659, 8.198, 11.02], [8.209, 4.13, 6.885], [3.106, 8.949, 5.465], [6.248, 6.595, 11.404], [10.495, 7.21, 13.156], [7.847, 1.73, 11.226], [2.674, 0.471, 12.38], [8.014, 2.541, 7.117], [8.266, 6.064, 8.785], [5.742, 8.111, 11.698], [0.682, 6.831, 7.66], [0.907, 7.991, 6.582], [0.034, 9.782, 12.408], [2.897, 7.283, 11.605], [1.533, 2.036, 8.479], [0.332, 9.123, 10.993], [8.243, 2.182, 8.689], [1.394, 4.921, 10.191], [2.145, 10.183, 7.5], [6.48, 2.259, 6.709], [0.498, 3.968, 11.125], [10.131, 0.107, 7.93], [10.202, 5.732, 7.004], [8.883, 8.965, 14.243], [7.892, 6.78, 6.292], [8.597, 5.654, 7.236], [3.987, 2.076, 7.519], [8.492, 9.428, 6.053], [8.773, 6.2, 11.185], [0.925, 5.893, 13.464], [3.501, 6.471, 10.298], [7.136, 4.176, 10.459], [5.31, 1.259, 7.15], [0.48, 10.253, 5.494], [3.346, 1.762, 10.134], [3.064, 2.584, 8.717], [1.104, 0.049, 10.127], [2.364, 6.255, 12.712], [2.675, 5.5, 9.352], [10.381, 8.738, 13.717], [6.973, 4.233, 14.579], [3.584, -0.401, 20.377], [8.769, 3.556, 19.002], [1.793, 8.738, 22.251], [-0.063, 9.91, 20.497], [5.446, 0.251, 19.796], [3.384, 7.399, 16.824], [8.792, 8.738, 22.249], [3.617, 8.85, 17.983], [1.637, 7.099, 20.15], [3.544, 8.412, 24.064], [1.769, 8.809, 18.912], [3.666, 4.438, 20.379], [8.732, 0.539, 18.806], [1.789, 0.765, 22.049], [1.789, 3.77, 19.662], [1.955, 3.466, 17.696], [5.524, 8.529, 18.716], [5.292, 3.486, 22.25], [0.108, 4.777, 20.498], [8.793, 3.49, 22.253], [5.508, 6.835, 20.006], [6.421, 2.039, 19.855], [3.542, 0.719, 24.004], [0.041, 5.971, 24.014], [3.544, 9.85, 22.533], [6.885, 4.816, 20.43], [7.043, 5.97, 24.009], [1.794, 3.489, 22.248], [8.235, 3.343, 15.076], [7.078, 9.826, 20.477], [0.806, 1.385, 14.75], [5.349, 3.715, 19.394], [0.045, 3.16, 24.063], [8.882, 5.88, 17.708], [5.292, 7.265, 23.64], [0.042, 9.852, 22.534], [8.825, 5.565, 19.693], [7.041, 3.16, 24.065], [1.716, 5.742, 18.798], [0.042, 8.413, 24.063], [8.79, 0.766, 22.053], [3.618, 7.393, 20.078], [2.534, 0.357, 14.724], [4.884, 3.024, 17.59], [4.542, 0.241, 14.291], [8.861, 1.953, 20.091], [8.78, 8.954, 19.558], [8.792, 7.266, 23.64], [8.794, 6.017, 22.055], [3.544, 5.969, 24.012], [5.292, 2.014, 23.639], [5.29, 0.765, 22.053], [0.042, 0.719, 24.006], [1.609, 0.39, 19.903], [7.041, 8.411, 24.064], [2.799, 10.172, 16.548], [5.29, 6.013, 22.056], [3.077, 2.029, 19.598], [8.792, 2.014, 23.639], [1.792, 7.267, 23.643], [10.097, 7.351, 19.831], [5.494, 5.63, 18.433], [0.043, 4.604, 22.54], [5.293, 8.736, 22.247], [3.543, 4.603, 22.538], [7.043, 0.718, 24.01], [3.0, 1.71, 17.526], [7.043, 4.602, 22.538], [1.791, 6.017, 22.058], [1.793, 2.014, 23.635], [7.044, 9.852, 22.536], [3.542, 3.16, 24.063], [8.784, 8.627, 17.613], [5.748, 3.176, 14.31], [7.276, 0.438, 14.455], [10.08, 3.876, 16.716], [1.219, 0.878, 18.041], [3.351, 2.078, 15.573], [4.788, 0.414, 17.873], [6.617, 8.492, 15.478], [9.366, 1.904, 13.352], [3.84, 5.001, 16.146], [0.386, 2.162, 20.168], [7.522, 7.262, 19.678], [5.54, 1.44, 15.774], [9.724, 0.225, 16.556], [0.629, 7.352, 16.934], [5.496, 1.295, 12.34], [7.077, 7.095, 17.143]]}, "run_times": ["melt and quench of 2 cells with the learned potential PET-MAD, 64 runs (161 atoms): 1,936 to 6,638 s each on 4 vCPUs (AMD EPYC, Intel Xeon).", "r²SCAN relaxation, 128 runs (161 atoms): 107 to 960 s each on 16 vCPUs (AMD EPYC, Intel Xeon).", "HSE06 single point, 4 runs (161 atoms): 423 to 945 s each on 16 vCPUs (AMD EPYC, Intel Xeon)."]}